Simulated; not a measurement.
{"formula": "Pb2(VO)3(SeO3)5", "space_group": "Pnma", "property": "a calculation that gave no result", "of": "relaxed structure and ground state", "method": {"name": "vdW-DF-cx", "program": "VASP 6.6.1", "in_general": "The crystal is relaxed with density functional theory in VASP, a plane-wave PAW code, using vdW-DF-cx, a nonlocal van der Waals functional, with spin. DFT starts from a learned potential's guess (PET-MAD or PET-OMat) where that lies near the starting structure, and from the starting structure too where the guess goes far. A few collinear magnetic orders are tried wherever a moment survives, and the relaxation keeps the starting symmetry unless such an order lowers it. All this is at 0 K, for perfectly ordered crystals, without zero-point energy, spin–orbit coupling or a Hubbard U. VASP gives the energies, forces and stresses, and our own optimiser moves the atoms and the cell, with the stress corrected for the finite cutoff."}, "notes": ["Its times may leave out other runs that it had begun."], "structure": {"relaxed_in": null, "starting_structure": "a measured one from the Crystallography Open Database", "before_relaxation": {"space_group": "Pnma", "cell": {"a": 17.013, "b": 10.71, "c": 9.059}, "sites": [["Pb", "4c", 0.1918, 0.25, 0.1327], ["Pb", "4c", 0.2823, 0.25, 0.644], ["V", "4c", 0.4787, 0.25, 0.5202], ["V", "8d", 0.1573, 0.5075, 0.4729], ["Se", "4c", 0.0622, 0.25, 0.6052], ["Se", "8d", 0.0455, 0.0188, 0.1835], ["Se", "8d", 0.1869, 0.519, 0.8268], ["O", "4c", 0.0421, 0.25, 0.7823], ["O", "4c", 0.4294, 0.25, 0.3704], ["O", "8d", 0.058, 0.1164, 0.0352], ["O", "8d", 0.0869, 0.605, 0.4687], ["O", "8d", 0.0887, 0.6137, 0.1181], ["O", "8d", 0.1191, 0.0821, 0.2867], ["O", "8d", 0.1292, 0.1309, 0.6037], ["O", "8d", 0.2156, 0.5633, 0.6531], ["O", "8d", 0.2422, 0.6227, 0.9207], ["O", "8d", 0.2488, 0.6019, 0.3646]]}}, "notes_on_the_results": {"notes": ["It was stopped before it finished."]}, "run_times": {"this_calculation": ["The learned potential PET-OMat, first guess at the structure, which DFT may not use (112 atoms): 21 s on 4 vCPUs (AMD EPYC).", "VASP, vdW-DF-cx single point, 12 runs (112 atoms): from 31 min (8 k-points, light settings) to 4.1 h (32 k-points, spin-polarised) on 32 vCPUs, summing to 20 h.", "The learned potential PET-OMat, finite-difference Hessian to precondition DFT's relaxation (112 atoms): 46 s on 4 vCPUs (AMD EPYC).", "VASP, vdW-DF-cx relaxation (112 atoms, 8 k-points, spin-polarised, 8 steps): 9.6 h on 32 vCPUs (AMD EPYC).", "VASP, vdW-DF-cx single point with band energies, unfinished (112 atoms, 18 k-points, spin-polarised): 10 h on 32 vCPUs (AMD EPYC).", "Together these used 1269 vCPU-hours."]}}